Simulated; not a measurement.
{"series": "Ions by the loss of Cl from InCl₃₋ₙBrₙ, in the gas", "what_changes": "the number of Cl ligands that Br replaces, n", "about": "These values are gathered from the members' own records, and the series may have further members that aren't given here. A pair of members is compared in the methods that have both. The methods disagree on it if two put it in opposite orders, each by more than any stated margin, and it's otherwise too close to tell if one is within that margin. Signs are counted likewise. A percentage is null where the mean size is within the margin. Agreement between methods doesn't show that they're right.", "quantities": [{"quantity": "the threshold at 0 K of dissociative attachment, with the electron on what is lost, in eV", "methods_and_checks": ["A threshold is the least energy that an electron has to bring for the parts at rest, with no barrier or resonance calculated, and a negative one means that the step gives out energy. Single points in PySCF, in a triple-zeta basis with diffuse functions (quadruple zeta for CCSD(T)), on ωB97X-D3(BJ) structures, with a shared spin–orbit shift and, unless the value is vertical, zero-point energy. A member may never have been made. Each ion has the lowest form that any start reached. Other isomers weren't searched for, and may lie lower. Thresholds of attachment aren't checked against measurements."], "members": [{"member": "e⁻ + InCl3 → InCl2 + Cl⁻", "ωB97M-V": 0.1, "PBE0-D3(BJ)": 0.07, "r²SCAN-D4": 0.03, "B2GP-PLYP-D3(BJ)": 0.08, "CCSD(T)": 0.15}, {"member": "e⁻ + InCl2Br → InClBr + Cl⁻", "ωB97M-V": 0.09, "PBE0-D3(BJ)": 0.05, "r²SCAN-D4": 0.01, "B2GP-PLYP-D3(BJ)": 0.06, "CCSD(T)": 0.14}, {"member": "e⁻ + InClBr2 → InBr2 + Cl⁻", "ωB97M-V": 0.08, "PBE0-D3(BJ)": 0.04, "r²SCAN-D4": 0.0, "B2GP-PLYP-D3(BJ)": 0.05, "CCSD(T)": 0.12}], "agreement": {"margin": 0.05, "all methods": {"on_each_member's_sign": {"agree": 0, "disagree": 0, "too_close_to_tell": 3}, "on_each_pair's_order": {"agree": 0, "disagree": 0, "too_close_to_tell": 3}}, "PBE0-D3(BJ) against ωB97M-V": {"on_each_member's_sign": {"agree": 1, "disagree": 0, "too_close_to_tell": 2}, "on_each_pair's_order": {"agree": 0, "disagree": 0, "too_close_to_tell": 3}, "mean_difference": -0.0367, "mean_absolute_difference_as_percent_of_the_mean_size": 40.7, "mean_absolute_difference_in_changes_between_members_as_percent_of_their_mean_size": null}, "r²SCAN-D4 against ωB97M-V": {"on_each_member's_sign": {"agree": 0, "disagree": 0, "too_close_to_tell": 3}, "on_each_pair's_order": {"agree": 0, "disagree": 0, "too_close_to_tell": 3}, "mean_difference": -0.0767, "mean_absolute_difference_as_percent_of_the_mean_size": 85.2, "mean_absolute_difference_in_changes_between_members_as_percent_of_their_mean_size": null}, "B2GP-PLYP-D3(BJ) against ωB97M-V": {"on_each_member's_sign": {"agree": 2, "disagree": 0, "too_close_to_tell": 1}, "on_each_pair's_order": {"agree": 0, "disagree": 0, "too_close_to_tell": 3}, "mean_difference": -0.0267, "mean_absolute_difference_as_percent_of_the_mean_size": 29.6, "mean_absolute_difference_in_changes_between_members_as_percent_of_their_mean_size": null}, "CCSD(T) against ωB97M-V": {"on_each_member's_sign": {"agree": 3, "disagree": 0}, "on_each_pair's_order": {"agree": 0, "disagree": 0, "too_close_to_tell": 3}, "mean_difference": 0.0467, "mean_absolute_difference_as_percent_of_the_mean_size": 51.9, "mean_absolute_difference_in_changes_between_members_as_percent_of_their_mean_size": null}}}, {"quantity": "the threshold at 0 K of dissociative ionisation, in eV", "methods_and_checks": ["A threshold is the least energy that an electron has to bring for the parts at rest, with no barrier or resonance calculated, and a negative one means that the step gives out energy. Single points in PySCF, in a triple-zeta basis with diffuse functions (quadruple zeta for CCSD(T)), on ωB97X-D3(BJ) structures, with a shared spin–orbit shift and, unless the value is vertical, zero-point energy. A member may never have been made. Each ion has the lowest form that any start reached. Other isomers weren't searched for, and may lie lower. The check that follows covers only the members that are marked as within it. On 16 measured thresholds of dissociative ionisation (of halomethanes, three hydrides and three carbonyls), ωB97M-V is off by a mean of 0.25 eV (2.1%), which passes the limit of 3% that was set beforehand, as do its trends."], "members": [{"member": "e⁻ + InCl3 → InCl2⁺ + Cl + 2 e⁻", "ωB97M-V": 11.78, "PBE0-D3(BJ)": 11.73, "r²SCAN-D4": 11.84, "B2GP-PLYP-D3(BJ)": 11.72, "CCSD(T)": 11.8}, {"member": "e⁻ + InCl2Br → InClBr⁺ + Cl + 2 e⁻", "ωB97M-V": 11.61, "PBE0-D3(BJ)": 11.56, "r²SCAN-D4": 11.66, "B2GP-PLYP-D3(BJ)": 11.54, "CCSD(T)": 11.62}, {"member": "e⁻ + InClBr2 → InBr2⁺ + Cl + 2 e⁻", "ωB97M-V": 11.46, "PBE0-D3(BJ)": 11.39, "r²SCAN-D4": 11.5, "B2GP-PLYP-D3(BJ)": 11.36, "CCSD(T)": 11.45}], "agreement": {"margin": 0.05, "all methods": {"on_each_member's_sign": {"agree": 3, "disagree": 0}, "on_each_pair's_order": {"agree": 3, "disagree": 0}}, "PBE0-D3(BJ) against ωB97M-V": {"on_each_member's_sign": {"agree": 3, "disagree": 0}, "on_each_pair's_order": {"agree": 3, "disagree": 0}, "mean_difference": -0.0567, "mean_absolute_difference_as_percent_of_the_mean_size": 0.5, "mean_absolute_difference_in_changes_between_members_as_percent_of_their_mean_size": 6.3}, "r²SCAN-D4 against ωB97M-V": {"on_each_member's_sign": {"agree": 3, "disagree": 0}, "on_each_pair's_order": {"agree": 3, "disagree": 0}, "mean_difference": 0.05, "mean_absolute_difference_as_percent_of_the_mean_size": 0.4, "mean_absolute_difference_in_changes_between_members_as_percent_of_their_mean_size": 6.3}, "B2GP-PLYP-D3(BJ) against ωB97M-V": {"on_each_member's_sign": {"agree": 3, "disagree": 0}, "on_each_pair's_order": {"agree": 3, "disagree": 0}, "mean_difference": -0.0767, "mean_absolute_difference_as_percent_of_the_mean_size": 0.7, "mean_absolute_difference_in_changes_between_members_as_percent_of_their_mean_size": 12.5}, "CCSD(T) against ωB97M-V": {"on_each_member's_sign": {"agree": 3, "disagree": 0}, "on_each_pair's_order": {"agree": 3, "disagree": 0}, "mean_difference": 0.00667, "mean_absolute_difference_as_percent_of_the_mean_size": 0.1, "mean_absolute_difference_in_changes_between_members_as_percent_of_their_mean_size": 9.4}}}, {"quantity": "the threshold at 0 K of dissociative attachment, with the electron on what remains, in eV", "methods_and_checks": ["A threshold is the least energy that an electron has to bring for the parts at rest, with no barrier or resonance calculated, and a negative one means that the step gives out energy. Single points in PySCF, in a triple-zeta basis with diffuse functions (quadruple zeta for CCSD(T)), on ωB97X-D3(BJ) structures, with a shared spin–orbit shift and, unless the value is vertical, zero-point energy. A member may never have been made. Each ion has the lowest form that any start reached. Other isomers weren't searched for, and may lie lower. Thresholds of attachment aren't checked against measurements."], "members": [{"member": "e⁻ + InCl3 → InCl2⁻ + Cl", "ωB97M-V": 0.38, "PBE0-D3(BJ)": 0.38, "r²SCAN-D4": 0.4, "B2GP-PLYP-D3(BJ)": 0.25, "CCSD(T)": 0.32}, {"member": "e⁻ + InCl2Br → InClBr⁻ + Cl", "ωB97M-V": 0.37, "PBE0-D3(BJ)": 0.36, "r²SCAN-D4": 0.39, "B2GP-PLYP-D3(BJ)": 0.24, "CCSD(T)": 0.3}, {"member": "e⁻ + InClBr2 → InBr2⁻ + Cl", "ωB97M-V": 0.36, "PBE0-D3(BJ)": 0.35, "r²SCAN-D4": 0.38, "B2GP-PLYP-D3(BJ)": 0.23, "CCSD(T)": 0.28}], "agreement": {"margin": 0.05, "all methods": {"on_each_member's_sign": {"agree": 3, "disagree": 0}, "on_each_pair's_order": {"agree": 0, "disagree": 0, "too_close_to_tell": 3}}, "PBE0-D3(BJ) against ωB97M-V": {"on_each_member's_sign": {"agree": 3, "disagree": 0}, "on_each_pair's_order": {"agree": 0, "disagree": 0, "too_close_to_tell": 3}, "mean_difference": -0.00667, "mean_absolute_difference_as_percent_of_the_mean_size": 1.8, "mean_absolute_difference_in_changes_between_members_as_percent_of_their_mean_size": null}, "r²SCAN-D4 against ωB97M-V": {"on_each_member's_sign": {"agree": 3, "disagree": 0}, "on_each_pair's_order": {"agree": 0, "disagree": 0, "too_close_to_tell": 3}, "mean_difference": 0.02, "mean_absolute_difference_as_percent_of_the_mean_size": 5.4, "mean_absolute_difference_in_changes_between_members_as_percent_of_their_mean_size": null}, "B2GP-PLYP-D3(BJ) against ωB97M-V": {"on_each_member's_sign": {"agree": 3, "disagree": 0}, "on_each_pair's_order": {"agree": 0, "disagree": 0, "too_close_to_tell": 3}, "mean_difference": -0.13, "mean_absolute_difference_as_percent_of_the_mean_size": 35.1, "mean_absolute_difference_in_changes_between_members_as_percent_of_their_mean_size": null}, "CCSD(T) against ωB97M-V": {"on_each_member's_sign": {"agree": 3, "disagree": 0}, "on_each_pair's_order": {"agree": 0, "disagree": 0, "too_close_to_tell": 3}, "mean_difference": -0.07, "mean_absolute_difference_as_percent_of_the_mean_size": 18.9, "mean_absolute_difference_in_changes_between_members_as_percent_of_their_mean_size": null}}}]}